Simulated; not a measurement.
{"subject": "A step of wet etching: the Hf–O bond of Hf(OH)₃–OHf(OH)₃, attacked in water by HF₂⁻, with no further water molecules", "context": "The cluster is a free molecule that stands for one site of HfO₂, with no lattice to hold it. A metal starts with at most four neighbours here, fewer than it has in many solids, and so may react far more easily than its film. Its levels include its uptake of water, which is taken to be fast, so they aren't like for like with a nonmetal's. It can take up only the case's own few waters, which it shares with any second metal, so it may still have too few. The etchant is met in buffered and dilute HF. Clusters and etchants are crossed systematically, so this needn't be a workable etch, and one step's rate isn't a film's etch rate.", "cluster_smiles": "[OH][Hf]([OH])([OH])[O:2][Hf:1]([OH])([OH])[OH]", "etchant_smiles": "[F-:3].F", "numbered_atoms": "1 is the centre, 2 leaves it, and 3 or an atom like it attacks. Protons on N, O, S and halogens are free to move, so the names are of the starting forms.", "total_charge": -1, "method": {"search": "A learned potential (OrbMol-v2), with a correction for the solvent that we fitted to DFT, searched at random for the complexes, intermediates and saddles, with protons passing directly or by way of the other molecules. It kept only paths on which the named etchant breaks the named bond, though a water may bind the centre too, and which leave the cluster's other bonds whole. So an attack by another of the molecules, on another bond or on a capping group may be faster. It also left out structures with a further bridge to a metal, which can be much lower. Most of that search ran on a quicker network that we taught to copy the potential, which then refined the lowest. A second search tried more of the waters on each metal, and other ways of sharing them and their protons, at the minima and saddles of the likelier paths, and a third did so again at those that then seemed to decide the barrier. DFT converged those that seemed clearly lower, and ωB97M-V chose among them. B3LYP-D4 binds each of a metal's ligands about 10 kJ/mol more weakly than ωB97M-V. That, and its liking for H₃O⁺, were then allowed for in choosing those forms, the paths and the side wells. All structures are closed shells, so no path by way of radicals, or of the solid's own electrons and holes, was searched.", "structures_and_vibrations": "B3LYP-D4 in PySCF, in a C-PCM continuum of water with SMD's radii (but at least 2 Å for metals), then converged the lowest candidates, followed each saddle downhill to both its ends by relaxations in short steps, and gave the vibrations, by differences of its forces. Its basis is def2-SVP on H to F, and def2-TZVP on heavier atoms without the main groups' f functions, with diffuse functions on N, chalcogens and halogens. Every structure, vibration and energy here is from DFT or beyond. ", "energies": "Final energies are single points by PySCF, in the def2-TZVPD basis with density fitting, in SMD's continuum of water at 25 °C, with SMD18's radii for Br and I and at least 2 Å for each metal. Elements past Kr have def2's scalar-relativistic core potentials, and there is no other relativity, no spin–orbit coupling and no counterpoise correction. The second continuum is C-PCM, with 1.2 times the van der Waals radii (1.32 Å for H, and at least 2.4 Å for metals) and no surface tensions. The values in a vacuum are on the same structures. There most ions with two or more negative charges don't bind their last electrons, which only the basis holds in. CCSD(T) is a composite estimate of its basis limit in a vacuum, with ωB97M-V's solvation energy added: Hartree–Fock in quadruple zeta, MP2's correlation extrapolated from triple and quadruple zeta (both by PySCF), and Psi4's DLPNO-CCSD(T) less its local MP2 in triple zeta, with its normal cut-offs, but for a tight one on pairs and looser ones on triples. The bases are jun-cc-pV(n+d)Z for H, B to F and Al to Cl, cc-pwCVnZ for the d block, and aug-cc-pwCVnZ less its highest diffuse shell for the heavier p block, with core potentials from Cu on. The d block's outer cores and the heavier p block's d shells are correlated, and other cores are frozen. On 14 small reactions of ours, the local approximation was 0.014 eV (0.6% of their mean size) from canonical CCSD(T) on average, and at most 0.04 eV (3%), and bound every complex a little too weakly.", "charges_and_bond_orders": "Charges, Wiberg's bond orders (both in intrinsic atomic orbitals) and frontier levels are ωB97M-V's in SMD. Atoms are numbered by their lines in that point's own structure, and angles are in degrees.", "free_energies": "A free energy adds to each method's energy the zero-point and thermal terms of a rigid rotor and harmonic oscillator, with Grimme's free-rotor entropy for soft modes, at 1 mol/L. Each state is the lowest arrangement that was found for it, with no symmetry number or entropy of conformers, so values are for one bond. Changes of conformer and of hydrogen bonds, the moves of protons away from an intermediate's centre or within the reactants' and products' complexes, and a metal's uptake of water are all taken to be fast.", "barriers_and_rates": "The barrier is the largest rise in free energy along the path, from the separate reactants, their complex, or any intermediate that is reached before that rise's top. B3LYP-D4, with estimated thermal terms, judges which minima off the path are so reached. But where such a minimum seemed deep enough to raise the barrier, and its way in lay within about 30 kJ/mol of that top, ωB97M-V at 25 °C settles it for all methods. Every method's barrier is along the path that is lowest by ωB97M-V, which needn't be its own lowest. Rates are Eyring's, with no tunnelling or recrossing. The continuum is that of pure water at 25 °C at every temperature, which is a rough stand-in for a hot or concentrated bath, and its own entropy is counted in the energy. Bringing molecules together costs a gas's entropy here, so a barrier from the separate reactants probably grows too fast with temperature, by roughly 15 kJ/mol in 100 K, and these rates give no reliable activation energy."}, "known_errors": "These calculations missed their check against measurements, in every method. On 31 measured rates of molecules in water, ωB97M-V's barriers are 13 kJ/mol (17%) off on average, which is over a hundredfold in rate. It orders 49 of 53 clearly different pairs of molecules' rates rightly, but its differences are about as far off as the measured ones are large. Against 19 etch rates of Si, Ge and their compounds, each taken as one site's barrier, it's 27 kJ/mol (30%) off, and orders only 16 of 21 clear pairs rightly, so it doesn't predict selectivities. Its 22 activation energies are 30 kJ/mol (51%) too low on average. No molecule tested an oxidation, fluoride's attack on Si, or any bond of Si or Ge but Si–O, and nothing tested HfO₂, ZrO₂, a low-k film or any III–V compound but AlN. For metals, ωB97M-V's barriers are 15 kJ/mol (29%) too low on average for eight exchanges on dissolved Al and Ga. Against nine etch rates of metals' oxides they are 44 (54%) too low, and order only 8 of 14 clear pairs rightly. The continuum alone hydrates a small ion too weakly, so with few waters the separate reactants lie too high, by tens of kJ/mol where there are none, and the levels above them are too low. The barrier can still be much higher, with so little water to carry a proton or hydrate the group that leaves. In our own tests, three new searches in place of the one, with an earlier and less thorough way of following them up, moved 102 barriers by 4 kJ/mol (6%) on average, 13 of them by over 10, and by at most 26. Converging and vibrating the structures again in a triple-zeta basis on every atom moved 21 smaller cases' barriers by 1.2 kJ/mol (1.4%) on average, and by at most 4. The forces leave out the grid's response. Adding it, on a finer grid, moved 34 structures' free energies by 0.3 kJ/mol on average (0.4% of a typical barrier), and by at most 3.", "separate_reactants": {"about": "The zero of every level is the cluster alone at 1 mol/L, and the etchant together with its waters at 1 mol/L, each in the continuum. Its metal has taken up no more water there, so the other levels include any that it then binds.", "cluster": {"centre": "Hf6", "centre's_charge": 1.86, "centre's_neighbours": [{"atoms": "Hf6–O5", "group": "O(Hf), which leaves", "length_ang": 1.968, "bond_order": 0.92, "charge": -0.86, "hydrogen_bonds_accepted": 0}, {"atoms": "Hf6–O7", "group": "OH", "length_ang": 1.984, "bond_order": 0.88, "charge": -0.87, "hydrogen_bonds_accepted": 0, "angle_from_the_leaving_atom": 113}, {"atoms": "Hf6–O8", "group": "OH", "length_ang": 2.009, "bond_order": 0.8, "charge": -0.87, "hydrogen_bonds_accepted": 1, "angle_from_the_leaving_atom": 103}, {"atoms": "Hf6–O9", "group": "OH", "length_ang": 1.998, "bond_order": 0.85, "charge": -0.88, "hydrogen_bonds_accepted": 0, "angle_from_the_leaving_atom": 109}], "highest_filled_eV": -10.87, "lowest_empty_eV": 0.514}, "etchant_with_its_waters": {"molecules": "HF₂⁻", "highest_filled_eV": -11.583}}, "mechanism": "binding first: the metal takes a new group, beside its waters or in place of one, and the bond breaks afterwards", "lowest_path_found": [{"point": "the reactants' complex", "molecules": "Hf₂H₆O₇ + HF₂⁻", "free_energy_at_25_C_kJ_per_mol": {"ωB97M-V": 4.2, "PBE0-D3(BJ)": 2.5, "r²SCAN-D4": -6.6, "LC-ωPBE-D3(BJ)": 11.6, "ωB97M-V in C-PCM": 8.5}, "energy_without_thermal_terms_by_ωB97M-V_kJ_per_mol": -53.7, "centre": "Hf6", "centre's_charge": 1.84, "centre's_neighbours": [{"atoms": "Hf6–O5", "group": "O(Hf), which leaves", "length_ang": 1.972, "bond_order": 0.89, "charge": -0.88, "hydrogen_bonds_accepted": 0}, {"atoms": "Hf6–O7", "group": "OH", "length_ang": 1.995, "bond_order": 0.85, "charge": -0.9, "hydrogen_bonds_accepted": 0, "angle_from_the_leaving_atom": 107}, {"atoms": "Hf6–O8", "group": "OH", "length_ang": 2.002, "bond_order": 0.87, "charge": -0.87, "hydrogen_bonds_accepted": 0, "angle_from_the_leaving_atom": 116}, {"atoms": "Hf6–O9", "group": "OH", "length_ang": 1.996, "bond_order": 0.84, "charge": -0.91, "hydrogen_bonds_accepted": 0, "angle_from_the_leaving_atom": 107}], "imaginary_modes_counted_as_real_per_cm": ["60i"]}, {"point": "saddle 1", "what": "Between the two ends of its descents, Hf6–F11 forms and H18 moves from F11 to F10.", "unstable_mode_per_cm": "91i", "that_mode_mostly_changes": ["Hf6–F11"], "free_energy_at_25_C_kJ_per_mol": {"ωB97M-V": 3.3, "PBE0-D3(BJ)": 5.1, "r²SCAN-D4": -5.0, "LC-ωPBE-D3(BJ)": 10.7, "ωB97M-V in C-PCM": -7.0}, "energy_without_thermal_terms_by_ωB97M-V_kJ_per_mol": -46.9, "note": "By ωB97M-V, with the thermal terms, it lies under a neighbouring minimum, and so is no barrier from that side.", "centre": "Hf6", "centre's_charge": 1.82, "centre's_neighbours": [{"atoms": "Hf6–O5", "group": "O(Hf), which leaves", "length_ang": 1.969, "bond_order": 0.89, "charge": -0.87, "hydrogen_bonds_accepted": 0}, {"atoms": "Hf6–O7", "group": "OH", "length_ang": 1.993, "bond_order": 0.89, "charge": -0.86, "hydrogen_bonds_accepted": 0, "angle_from_the_leaving_atom": 111}, {"atoms": "Hf6–O8", "group": "OH", "length_ang": 2.011, "bond_order": 0.81, "charge": -0.9, "hydrogen_bonds_accepted": 0, "angle_from_the_leaving_atom": 112}, {"atoms": "Hf6–O9", "group": "OH", "length_ang": 1.994, "bond_order": 0.85, "charge": -0.9, "hydrogen_bonds_accepted": 0, "angle_from_the_leaving_atom": 109}, {"atoms": "Hf6–F11", "group": "FH", "length_ang": 3.126, "bond_order": 0.06, "charge": -0.6, "hydrogen_bonds_accepted": 0, "angle_from_the_leaving_atom": 78}], "other_changing_bonds": [{"atoms": "F10–H18", "length_ang": 1.247, "bond_order": 0.32}, {"atoms": "F11–H18", "length_ang": 1.061, "bond_order": 0.49}]}, {"point": "intermediate 1", "what": "an intermediate with the bond whole, and a new group other than water on the metal", "molecules": "Hf₂H₇O₇F + F⁻", "free_energy_at_25_C_kJ_per_mol": {"ωB97M-V": -56.7, "PBE0-D3(BJ)": -47.9, "r²SCAN-D4": -62.0, "LC-ωPBE-D3(BJ)": -49.8, "ωB97M-V in C-PCM": -67.7}, "energy_without_thermal_terms_by_ωB97M-V_kJ_per_mol": -121.1, "centre": "Hf6", "centre's_charge": 1.82, "centre's_neighbours": [{"atoms": "Hf6–O5", "group": "O(Hf), which leaves", "length_ang": 1.989, "bond_order": 0.85, "charge": -0.88, "hydrogen_bonds_accepted": 0}, {"atoms": "Hf6–O7", "group": "OH", "length_ang": 2.012, "bond_order": 0.81, "charge": -0.92, "hydrogen_bonds_accepted": 0, "angle_from_the_leaving_atom": 115}, {"atoms": "Hf6–O8", "group": "OH", "length_ang": 2.02, "bond_order": 0.8, "charge": -0.9, "hydrogen_bonds_accepted": 0, "angle_from_the_leaving_atom": 116}, {"atoms": "Hf6–O9", "group": "OH₂", "length_ang": 2.292, "bond_order": 0.34, "charge": -0.74, "hydrogen_bonds_accepted": 0, "angle_from_the_leaving_atom": 88}, {"atoms": "Hf6–F10", "group": "F", "length_ang": 1.997, "bond_order": 0.68, "charge": -0.58, "hydrogen_bonds_accepted": 0, "angle_from_the_leaving_atom": 99}], "imaginary_modes_counted_as_real_per_cm": ["39i"]}, {"point": "saddle 2", "what": "Between the two ends of its descents, Hf6–F11 forms.", "unstable_mode_per_cm": "96i", "that_mode_mostly_changes": ["Hf6–F11"], "free_energy_at_25_C_kJ_per_mol": {"ωB97M-V": -42.2, "PBE0-D3(BJ)": -32.4, "r²SCAN-D4": -45.9, "LC-ωPBE-D3(BJ)": -35.7, "ωB97M-V in C-PCM": -67.5}, "energy_without_thermal_terms_by_ωB97M-V_kJ_per_mol": -98.0, "centre": "Hf6", "centre's_charge": 1.87, "centre's_neighbours": [{"atoms": "Hf6–O5", "group": "O(Hf), which leaves", "length_ang": 1.943, "bond_order": 0.96, "charge": -0.87, "hydrogen_bonds_accepted": 0}, {"atoms": "Hf6–O7", "group": "OH", "length_ang": 1.988, "bond_order": 0.89, "charge": -0.86, "hydrogen_bonds_accepted": 0, "angle_from_the_leaving_atom": 110}, {"atoms": "Hf6–O8", "group": "OH", "length_ang": 1.993, "bond_order": 0.85, "charge": -0.92, "hydrogen_bonds_accepted": 0, "angle_from_the_leaving_atom": 111}, {"atoms": "Hf6–F10", "group": "F", "length_ang": 1.983, "bond_order": 0.68, "charge": -0.59, "hydrogen_bonds_accepted": 0, "angle_from_the_leaving_atom": 109}, {"atoms": "Hf6–F11", "group": "F", "length_ang": 3.181, "bond_order": 0.06, "charge": -0.72, "hydrogen_bonds_accepted": 2, "angle_from_the_leaving_atom": 80}], "other_imaginary_modes_counted_as_real_per_cm": ["14i"]}, {"point": "intermediate 2", "what": "an intermediate with the bond whole, and a new group other than water on the metal", "molecules": "Hf₂H₇O₇F₂⁻", "free_energy_at_25_C_kJ_per_mol": {"ωB97M-V": -122.3, "PBE0-D3(BJ)": -103.4, "r²SCAN-D4": -120.7, "LC-ωPBE-D3(BJ)": -113.3, "ωB97M-V in C-PCM": -159.3}, "energy_without_thermal_terms_by_ωB97M-V_kJ_per_mol": -183.9, "centre": "Hf6", "centre's_charge": 1.82, "centre's_neighbours": [{"atoms": "Hf6–O5", "group": "O(Hf), which leaves", "length_ang": 1.976, "bond_order": 0.88, "charge": -0.88, "hydrogen_bonds_accepted": 0}, {"atoms": "Hf6–O7", "group": "OH", "length_ang": 2.034, "bond_order": 0.76, "charge": -0.92, "hydrogen_bonds_accepted": 0, "angle_from_the_leaving_atom": 116}, {"atoms": "Hf6–O8", "group": "OH", "length_ang": 2.091, "bond_order": 0.62, "charge": -0.88, "hydrogen_bonds_accepted": 1, "angle_from_the_leaving_atom": 90}, {"atoms": "Hf6–F10", "group": "F", "length_ang": 2.033, "bond_order": 0.61, "charge": -0.62, "hydrogen_bonds_accepted": 0, "angle_from_the_leaving_atom": 95}, {"atoms": "Hf6–F11", "group": "F", "length_ang": 2.012, "bond_order": 0.63, "charge": -0.62, "hydrogen_bonds_accepted": 0, "angle_from_the_leaving_atom": 120}]}, {"point": "saddle 3", "what": "Between the two ends of its descents, H18 moves from O8 to O5.", "unstable_mode_per_cm": "1277i", "that_mode_mostly_changes": ["O8–H18", "O5–H18"], "free_energy_at_25_C_kJ_per_mol": {"ωB97M-V": -69.7, "PBE0-D3(BJ)": -56.3, "r²SCAN-D4": -75.8, "LC-ωPBE-D3(BJ)": -64.0, "ωB97M-V in C-PCM": -101.2}, "energy_without_thermal_terms_by_ωB97M-V_kJ_per_mol": -118.4, "centre": "Hf6", "centre's_charge": 1.84, "centre's_neighbours": [{"atoms": "Hf6–O5", "group": "OH(Hf), which leaves", "length_ang": 2.029, "bond_order": 0.72, "charge": -0.87, "hydrogen_bonds_accepted": 0}, {"atoms": "Hf6–O7", "group": "OH", "length_ang": 2.027, "bond_order": 0.78, "charge": -0.91, "hydrogen_bonds_accepted": 0, "angle_from_the_leaving_atom": 120}, {"atoms": "Hf6–O9", "group": "OH", "length_ang": 2.027, "bond_order": 0.78, "charge": -0.91, "hydrogen_bonds_accepted": 0, "angle_from_the_leaving_atom": 120}, {"atoms": "Hf6–F10", "group": "F", "length_ang": 2.045, "bond_order": 0.56, "charge": -0.61, "hydrogen_bonds_accepted": 1, "angle_from_the_leaving_atom": 89}, {"atoms": "Hf6–F11", "group": "F", "length_ang": 2.015, "bond_order": 0.64, "charge": -0.61, "hydrogen_bonds_accepted": 0, "angle_from_the_leaving_atom": 91}], "other_changing_bonds": [{"atoms": "O5–H18", "length_ang": 1.203, "bond_order": 0.41}, {"atoms": "O8–H18", "length_ang": 1.234, "bond_order": 0.39}]}, {"point": "intermediate 3", "what": "an intermediate with the bond whole, and a new group other than water on the metal", "molecules": "Hf₂H₇O₇F₂⁻", "free_energy_at_25_C_kJ_per_mol": {"ωB97M-V": -118.0, "PBE0-D3(BJ)": -96.2, "r²SCAN-D4": -114.3, "LC-ωPBE-D3(BJ)": -108.6, "ωB97M-V in C-PCM": -150.6}, "energy_without_thermal_terms_by_ωB97M-V_kJ_per_mol": -186.3, "centre": "Hf6", "centre's_charge": 1.86, "centre's_neighbours": [{"atoms": "Hf6–O5", "group": "OH(Hf), which leaves", "length_ang": 2.164, "bond_order": 0.48, "charge": -0.82, "hydrogen_bonds_accepted": 0}, {"atoms": "Hf6–O7", "group": "OH", "length_ang": 1.998, "bond_order": 0.84, "charge": -0.92, "hydrogen_bonds_accepted": 0, "angle_from_the_leaving_atom": 89}, {"atoms": "Hf6–O8", "group": "OH", "length_ang": 2.0, "bond_order": 0.83, "charge": -0.92, "hydrogen_bonds_accepted": 0, "angle_from_the_leaving_atom": 89}, {"atoms": "Hf6–F10", "group": "F", "length_ang": 2.012, "bond_order": 0.63, "charge": -0.61, "hydrogen_bonds_accepted": 0, "angle_from_the_leaving_atom": 84}, {"atoms": "Hf6–F11", "group": "F", "length_ang": 2.009, "bond_order": 0.66, "charge": -0.59, "hydrogen_bonds_accepted": 0, "angle_from_the_leaving_atom": 174}], "imaginary_modes_counted_as_real_per_cm": ["147i"]}, {"point": "saddle 4", "what": "Between the two ends of its descents, Hf6–O5 breaks.", "unstable_mode_per_cm": "113i", "that_mode_mostly_changes": ["O5–Hf6"], "free_energy_at_25_C_kJ_per_mol": {"ωB97M-V": -64.0, "PBE0-D3(BJ)": -46.8, "r²SCAN-D4": -64.7, "LC-ωPBE-D3(BJ)": -53.2, "ωB97M-V in C-PCM": -82.4}, "energy_without_thermal_terms_by_ωB97M-V_kJ_per_mol": -127.8, "centre": "Hf6", "centre's_charge": 1.81, "centre's_neighbours": [{"atoms": "Hf6–O5", "group": "OH(Hf), which leaves", "length_ang": 2.947, "bond_order": 0.1, "charge": -0.86, "hydrogen_bonds_accepted": 0}, {"atoms": "Hf6–O7", "group": "OH", "length_ang": 2.075, "bond_order": 0.66, "charge": -0.92, "hydrogen_bonds_accepted": 1, "angle_from_the_leaving_atom": 63}, {"atoms": "Hf6–O8", "group": "OH", "length_ang": 2.072, "bond_order": 0.67, "charge": -0.89, "hydrogen_bonds_accepted": 1, "angle_from_the_leaving_atom": 81}, {"atoms": "Hf6–O9", "group": "OH", "length_ang": 1.996, "bond_order": 0.87, "charge": -0.86, "hydrogen_bonds_accepted": 0, "angle_from_the_leaving_atom": 171}, {"atoms": "Hf6–F10", "group": "F", "length_ang": 2.012, "bond_order": 0.63, "charge": -0.61, "hydrogen_bonds_accepted": 0, "angle_from_the_leaving_atom": 84}, {"atoms": "Hf6–F11", "group": "F", "length_ang": 2.032, "bond_order": 0.59, "charge": -0.59, "hydrogen_bonds_accepted": 1, "angle_from_the_leaving_atom": 87}]}, {"point": "the products' complex", "molecules": "HfH₃O₃F₂⁻ + HfH₄O₄", "free_energy_at_25_C_kJ_per_mol": {"ωB97M-V": -72.9, "PBE0-D3(BJ)": -62.2, "r²SCAN-D4": -74.9, "LC-ωPBE-D3(BJ)": -64.8, "ωB97M-V in C-PCM": -87.1}, "energy_without_thermal_terms_by_ωB97M-V_kJ_per_mol": -136.2, "centre": "Hf6", "centre's_charge": 1.85, "centre's_neighbours": [{"atoms": "Hf6–O5", "group": "OH(Hf), which leaves", "length_ang": 4.029, "bond_order": 0, "charge": -0.9, "hydrogen_bonds_accepted": 0}, {"atoms": "Hf6–O7", "group": "OH", "length_ang": 2.042, "bond_order": 0.72, "charge": -0.88, "hydrogen_bonds_accepted": 1}, {"atoms": "Hf6–O8", "group": "OH", "length_ang": 2.041, "bond_order": 0.72, "charge": -0.88, "hydrogen_bonds_accepted": 1}, {"atoms": "Hf6–O9", "group": "OH", "length_ang": 2.02, "bond_order": 0.81, "charge": -0.9, "hydrogen_bonds_accepted": 0}, {"atoms": "Hf6–F10", "group": "F", "length_ang": 2.014, "bond_order": 0.63, "charge": -0.61, "hydrogen_bonds_accepted": 0}, {"atoms": "Hf6–F11", "group": "F", "length_ang": 2.035, "bond_order": 0.58, "charge": -0.59, "hydrogen_bonds_accepted": 1}]}], "barrier": {"at_25_C_kJ_per_mol": {"ωB97M-V": 58.3, "PBE0-D3(BJ)": 56.6, "r²SCAN-D4": 56.0, "LC-ωPBE-D3(BJ)": 60.2, "ωB97M-V in C-PCM": 76.9}, "range_over_the_methods_kJ_per_mol": 20.9, "that_range_as_percent_of_ωB97M-V's_barrier": 36, "by_ωB97M-V_it_runs": "from intermediate 2 to saddle 4", "its_parts_by_ωB97M-V_kJ_per_mol": {"energy_in_a_vacuum": 44.8, "the_continuum": 11.3, "zero_point_energy": -0.7, "thermal_enthalpy": -3.1, "minus_T_times_entropy": 6.1}, "the_same_rise_by_the_structures'_B3LYP-D4_kJ_per_mol": 61.7}, "rates": [{"celsius": 25, "barrier_by_ωB97M-V_kJ_per_mol": 58.3, "log10_of_the_rate_per_second_with_1_mol_per_L_of_etchant": {"ωB97M-V": 2.6, "PBE0-D3(BJ)": 2.9, "r²SCAN-D4": 3.0, "LC-ωPBE-D3(BJ)": 2.3, "ωB97M-V in C-PCM": -0.7}}, {"celsius": 80, "barrier_by_ωB97M-V_kJ_per_mol": 59.4, "log10_of_the_rate_per_second_with_1_mol_per_L_of_etchant": {"ωB97M-V": 4.1, "PBE0-D3(BJ)": 4.3, "r²SCAN-D4": 4.4, "LC-ωPBE-D3(BJ)": 3.8, "ωB97M-V in C-PCM": 1.3}}], "net_reaction": {"about": "That bond's reaction with the neutral reagent, between separate molecules in the continuum with no explicit water, each at 1 mol/L but for water, which is pure. Against eight measured equilibria, ωB97M-V's net reactions are 28 kJ/mol (109%) too favourable for the four in which HF replaces a borate's OH, and 6 (47%) off on average for the rest. Against the NBS tables (Wagman et al., J. Phys. Chem. Ref. Data 11, Suppl. 2, 1982), ωB97M-V in SMD hydrates a lone HF 14 kJ/mol (43%) too weakly, and a water 4 kJ/mol (16%) too strongly, which by itself makes the side with HF too high.", "smiles": "F + [OH][Hf]([OH])([OH])[O][Hf]([OH])([OH])[OH] >> [OH][Hf]([OH])([OH])[F] + [OH][Hf]([OH])([OH])[OH]", "free_energy_at_25_C_kJ_per_mol": {"ωB97M-V": -49.7, "PBE0-D3(BJ)": -47.3, "r²SCAN-D4": -50.1, "LC-ωPBE-D3(BJ)": -52.9, "CCSD(T)": -40.8, "ωB97M-V in C-PCM": -46.7}, "energy_without_thermal_terms_by_ωB97M-V_kJ_per_mol": -29.5}, "other_saddles_or_held_points": {"about": "These are the structures' own B3LYP-D4 energies, with no thermal terms, above the reactants' complex. None is on the paths above.", "list": [{"between": ["the products' complex", "intermediate 2"], "is_a_saddle": true, "energy_kJ_per_mol": -16.9, "changing_bonds_ang": ["O–Hf 3.13"]}, {"between": ["intermediate 3", "intermediate 1"], "is_a_saddle": true, "energy_kJ_per_mol": -3.9, "changing_bonds_ang": ["O–H 1.23", "Hf–F 2.79", "F–H 1.12"]}]}, "starts_in_the_search": 9816, "doubts": ["Some of these results are doubtful; see the notes after them."], "series": ["M(OH)₃–OM(OH)₃, in which what changes is the element M", "Hf(OH)₃ bound to a metal through O, in which what changes is the group that leaves", "Hf(OH)₃–OHf(OH)₃ with each etchant"], "structures_ang": {"the separate cluster": ["O -1.800 1.002 2.934", "Hf -0.548 -0.175 1.911", "O -1.511 -1.560 0.855", "O 0.728 -0.978 3.224", "O 0.408 0.819 0.498", "Hf 0.603 0.547 -1.441", "O 2.437 0.015 -1.981", "O -0.698 -0.933 -1.832", "O 0.066 2.229 -2.377", "H -2.575 1.449 2.565", "H -1.360 -1.530 -0.115", "H 1.362 -1.684 3.034", "H 3.184 -0.222 -1.414", "H -0.691 -1.492 -2.621", "H 0.396 2.512 -3.241"], "the reactants' complex": ["O 1.406 -3.018 2.048", "Hf 0.927 -1.565 0.758", "O 0.241 -2.362 -0.935", "O 2.443 -0.369 0.274", "O -0.508 -0.383 1.439", "Hf -1.481 1.152 0.672", "O -2.275 0.542 -1.054", "O -2.897 1.949 1.840", "O -0.108 2.523 0.203", "F 1.468 1.270 -1.737", "F -0.085 -0.157 -2.631", "H 1.990 -2.944 2.816", "H 0.065 -1.714 -1.648", "H 2.252 0.283 -0.434", "H -1.621 0.245 -1.722", "H -3.053 1.757 2.776", "H 0.544 2.232 -0.469", "H 0.692 0.556 -2.195"], "saddle 1": ["O -0.103 -1.114 -3.139", "Hf 0.555 0.291 -1.875", "O 0.985 1.976 -2.869", "O 2.229 -0.244 -0.971", "O -0.894 0.602 -0.572", "Hf -1.218 0.667 1.369", "O -2.128 2.365 1.880", "O -2.440 -0.811 1.974", "O 0.526 0.653 2.335", "F 1.998 -1.470 1.410", "F -0.133 -2.237 0.969", "H 0.402 -1.884 -3.435", "H 0.355 2.459 -3.423", "H 2.232 -0.694 -0.093", "H -2.322 3.109 1.293", "H -2.085 -1.707 1.861", "H 1.184 -0.040 2.111", "H 0.859 -1.920 1.174"], "intermediate 1": ["O 1.462 1.737 -3.118", "Hf 0.474 1.318 -1.425", "O 1.590 1.926 0.092", "O -1.271 2.303 -1.296", "O 0.104 -0.611 -1.259", "Hf -0.166 -1.892 0.239", "O 1.253 -1.823 1.664", "O -2.033 -2.632 0.447", "O -0.941 -0.126 1.477", "F 0.559 -3.532 -0.639", "F 1.120 0.831 2.443", "H 1.236 1.399 -3.996", "H 1.470 1.548 1.005", "H -2.037 2.093 -1.849", "H 1.421 -0.953 2.088", "H -2.619 -2.487 1.202", "H -1.475 0.536 1.012", "H -0.146 0.364 1.914"], "saddle 2": ["O 0.250 2.245 1.703", "Hf -0.460 1.490 -0.043", "O -2.288 2.126 -0.656", "O 0.587 2.712 -1.262", "O 0.321 -0.216 -0.743", "Hf 0.896 -2.072 -0.791", "O 2.454 -2.273 -2.009", "O 1.523 -2.658 1.008", "O -1.649 0.101 1.265", "F -0.602 -3.191 -1.448", "F -0.886 -2.116 1.843", "H 0.842 3.011 1.686", "H -2.358 2.882 -1.256", "H -1.323 -0.867 1.540", "H 2.784 -1.612 -2.635", "H 0.741 -2.531 1.603", "H -2.206 0.449 1.977", "H 1.375 2.518 -1.785"], "intermediate 2": ["O -1.603 1.632 1.993", "Hf -0.801 -0.151 1.444", "O -2.028 -1.760 1.223", "O -0.130 -0.615 3.292", "O 0.960 -0.164 0.531", "Hf 2.028 -0.162 -1.132", "O 2.665 1.662 -1.766", "O 0.280 -0.010 -2.270", "O -1.652 0.336 -0.637", "F 3.825 -0.350 -0.198", "F 2.436 -1.904 -2.053", "H -2.026 2.205 1.338", "H -2.109 -2.400 1.945", "H -0.675 -0.711 4.085", "H 2.055 2.209 -2.280", "H 0.197 0.100 -3.226", "H -0.958 0.198 -1.378", "H -2.465 -0.115 -0.912"], "saddle 3": ["O -3.522 0.179 -0.300", "Hf -1.755 0.172 0.639", "O -2.128 0.491 2.572", "O -1.308 -1.779 0.541", "O 0.223 0.594 -0.028", "Hf 2.017 -0.156 -0.605", "O 3.558 -0.230 0.710", "O -1.319 2.317 0.089", "O 2.254 -0.842 -2.497", "F 1.398 -2.013 -0.012", "F 2.640 1.662 -1.210", "H -1.729 2.655 -0.722", "H -1.817 -0.070 3.297", "H -0.381 -2.040 0.369", "H 3.711 -1.009 1.262", "H -3.667 0.166 -1.257", "H 2.112 -1.775 -2.711", "H -0.288 1.678 -0.137"], "intermediate 3": ["O 0.508 0.465 1.943", "Hf -0.660 -0.887 0.942", "O -0.133 -2.849 0.911", "O -2.000 -0.157 -0.422", "O 0.788 -0.596 -0.682", "Hf 1.286 1.235 -1.722", "O -0.641 1.445 -2.203", "O 1.712 2.072 0.043", "O -1.965 -1.145 2.403", "F 2.564 0.063 -2.744", "F 1.909 2.819 -2.788", "H 0.207 0.812 2.794", "H 0.496 -3.197 0.264", "H -2.899 0.062 -0.137", "H -1.255 0.918 -1.635", "H 1.339 1.593 0.823", "H 1.341 -1.360 -0.901", "H -2.597 -1.295 3.110"], "saddle 4": ["O -2.540 2.090 -2.658", "Hf -1.184 1.422 -1.349", "O 0.655 1.596 -2.086", "O -1.278 2.492 0.333", "O -1.271 -0.484 -0.797", "Hf 0.946 -0.958 1.086", "O -0.976 -1.375 1.747", "O 2.024 -0.171 -0.500", "O 2.230 -1.389 2.551", "F 1.020 -2.762 0.198", "F 0.653 0.951 1.718", "H -3.208 1.570 -3.126", "H 1.282 1.015 -1.580", "H -0.642 2.183 1.008", "H -1.243 -2.298 1.864", "H 2.434 -0.799 -1.112", "H 2.670 -2.247 2.630", "H -1.568 -0.835 0.072"], "the products' complex": ["O -2.544 2.502 -2.667", "Hf -1.425 1.454 -1.376", "O 0.309 0.980 -2.222", "O -0.980 2.558 0.228", "O -2.253 -0.219 -0.718", "Hf 1.192 -1.049 1.199", "O -0.757 -1.649 1.087", "O 2.061 -0.236 -0.459", "O 2.195 -1.149 2.949", "F 1.828 -2.889 0.683", "F 0.545 0.808 1.726", "H -3.459 2.301 -2.908", "H 0.984 0.536 -1.651", "H -0.428 2.080 0.882", "H -0.970 -2.593 1.051", "H 2.748 -0.728 -0.930", "H 2.718 -1.925 3.193", "H -1.764 -0.782 -0.066"]}, "notes_on_the_results": {"doubts": ["For intermediate 3: a further imaginary mode of 147i cm⁻¹ remained, though it was pushed along that mode and relaxed again."]}, "run_times": ["search by a learned potential (OrbMol-v2) plus a model of solvation, 5 runs (3 to 18 atoms): 32 to 1,655 s each on 16 vCPUs (AMD EPYC, Intel Xeon).", "convergence of saddles, with the descents to their ends, by B3LYP-D4 in C-PCM water, in PySCF, 9 runs (18 atoms): 622 to 1,164 s each on 8 vCPUs (AMD EPYC, Intel Xeon).", "relaxation of the lowest candidates by B3LYP-D4 in C-PCM water, in PySCF, 9 runs (15 to 18 atoms): 137 to 677 s each on 8 vCPUs (AMD EPYC, Intel Xeon).", "vibrations by B3LYP-D4 in C-PCM water, in PySCF, 11 runs (15 to 18 atoms): 311 to 888 s each on 16 vCPUs (AMD EPYC, Intel Xeon).", "def2-TZVPD single points in PySCF, in four functionals in SMD water, and in ωB97M-V also in C-PCM and a vacuum, 18 runs (2 to 18 atoms): 11 to 1,049 s each on 4 vCPUs (AMD EPYC, Intel Xeon).", "search by a learned potential (OrbMol-v2) plus a model of solvation, 4 runs (2 to 9 atoms): 11 to 290 s each on 4 vCPUs (AMD EPYC).", "relaxation of the lowest candidates by B3LYP-D4 in C-PCM water, in PySCF, 5 runs (2 to 9 atoms): 12 to 189 s each on 4 vCPUs (AMD EPYC).", "vibrations by B3LYP-D4 in C-PCM water, in PySCF, 4 runs (2 to 9 atoms): 6 to 174 s each on 4 vCPUs (AMD EPYC)."]}